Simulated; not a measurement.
{"formula": "Cs2NaAlBi2", "space_group": "Ibam", "property": "Bader charges", "method": {"name": "r²SCAN+rVV10, with Bader's analysis of the density", "program": "our DFT code", "known_error": "In our tests on over 100 crystals, our DFT code's and VASP's mean charges of an element differed by 0.01 e in the median, and by about 0.3 e at most, in perchlorates, where our DFT code's match a calculation with all the electrons."}, "notes": ["A Bader charge is not an oxidation state: in a salt it's usually smaller, and in an alloy it also counts how the atoms share the space.", "Our own script averages the atoms' charges, and gives any maximum of the density on a bond between two like atoms of a non-metal or metalloid to those atoms.", "The values leave out spin–orbit coupling.", "The remaining notes are on the crystal's structure and ground state.", "The ground state's two gaps alone don't show whether spin–orbit coupling has inverted the bands.", "Without spin–orbit coupling, the gap in r²SCAN+rVV10 of a compound of Pb, Bi or Po can be far wider than the real one, as it is in PbTe and Bi₂Te₃.", "With spin–orbit coupling a gap in r²SCAN+rVV10 is usually too narrow, unless the bands are inverted, so it needn't be nearer the real one than the gap without."], "values": {"mean_charges_e": {"Cs": 0.67, "Na": 0.78, "Al": 1.29, "Bi": -1.71}, "mean_basin_volumes_Å3": {"Cs": 43.5, "Na": 11.0, "Al": 14.6, "Bi": 58.7}}, "structure": {"cell": {"a": 7.435, "b": 17.159, "c": 7.236}, "sites": [["Cs", "8j", 0.2298, 0.1711, 0], ["Na", "4a", 0, 0, 0.25], ["Al", "4b", 0.5, 0, 0.25], ["Bi", "8j", 0.2071, 0.4096, 0]], "relaxed_in": "r²SCAN+rVV10", "starting_structure": "a calculated one from the Open Quantum Materials Database"}, "ground_state": {"method": "r²SCAN+rVV10", "program": "our DFT code", "energy_above_hull_meV_per_atom": 0, "magnetic_order": "none"}, "run_times": {"this_property": ["Our DFT code, r²SCAN+rVV10 single point with Bader charges (12 atoms, 75 k-points): 48 s on 4 vCPUs (Intel Xeon)."]}}